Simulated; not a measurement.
{"formula": "CaY2Ir9", "space_group": "R-3m", "property": "Mössbauer parameters", "of": {"nucleus": "193Ir"}, "method": {"name": "r²SCAN", "program": "dft", "known_error": "These runs use's own PAW data, which differ from the ground state's."}, "notes": ["Spin–orbit coupling is left out, which can move the gradients at and beside Ir. In our tests it moved some heavy elements' by next to nothing, and Bi's in Bi₂Se₃ by over half."], "structure": {"cell": {"a": 5.291, "c": 26.091}, "sites": [["Ca", "3a", 0, 0, 0], ["Y", "6c", 0, 0, 0.1381], ["Ir", "3b", 0, 0, 0.5], ["Ir", "6c", 0, 0, 0.3324], ["Ir", "18h", 0.1656, 0.8344, 0.4151]], "relaxed_in": "r²SCAN", "starting_structure": "a calculated one from the Alexandria database"}, "values": {"sites": {"Ir1": {"isomer_shift_mm_per_s": 0.91, "quadrupole_splitting_mm_per_s": -2.93, "Vzz_1e21_V_per_m2": -19.0, "asymmetry": 0, "Vzz_axis": "along c"}, "Ir2": {"isomer_shift_mm_per_s": 0.34, "quadrupole_splitting_mm_per_s": -2.52, "Vzz_1e21_V_per_m2": -16.3, "asymmetry": 0, "Vzz_axis": "along c"}, "Ir3": {"isomer_shift_mm_per_s": 1.13, "quadrupole_splitting_mm_per_s": -2.61, "Vzz_1e21_V_per_m2": -16.7, "asymmetry": 0.28, "Vzz_axis": "at 34° to its shortest bond (to Ir)"}}, "mean_isomer_shift_mm_per_s": 0.93}, "ground_state": {"method": "r²SCAN", "program": "dft", "energy_above_hull_meV_per_atom": 34, "magnetic_order": "none"}, "notes_on_the_results": {"notes": ["The parameters are for atoms at rest. Velocities are for the γ ray of 73 keV. The splitting has the sign of eQVzz, for the ground level's tabulated quadrupole moment Q of +751 mb (Stone, IAEA, INDC(NDS)-0833, 2021). A site's number counts its element's sites in the structure's order.", "By Löwdin's projections in the DFT code, Ir1's d orbitals hold 7.97 electrons, and dxy + dx²−y² − (dxz + dyz)/2 − dz² is +0.25, with z along the axis of Vzz; Ir2's d orbitals hold 7.98 electrons, and dxy + dx²−y² − (dxz + dyz)/2 − dz² is +0.36, with z along the axis of Vzz; Ir3's d orbitals hold 7.93 electrons, and dxy + dx²−y² − (dxz + dyz)/2 − dz² is +0.24, with z along the axis of Vzz. These counts move charge from anions to cations, so they compare only between sites with like neighbours, and to about 0.03 electron. A positive imbalance makes Vzz more positive, but uneven p orbitals, which aren't counted, often outweigh it.", "The isomer shift is against Ir metal, from the density at the nucleus by a straight line that is fitted to the measured shifts of 7 sites. So few sites make the known error itself unsure, and five of them are complex ions, which we calculated in salts of our own choice."]}, "run_times": {"this_property": ["r²SCAN single point with electric field gradients (12 atoms, 864 k-points): 43 s on 4 vCPUs (Intel Xeon).", "r²SCAN single point with electric field gradients on a coarser k-mesh as a check (12 atoms, 500 k-points): 49 s on 4 vCPUs (Intel Xeon).", "r²SCAN single point (12 atoms, 500 k-points): 43 s on 4 vCPUs (Intel Xeon).", "Together these used 9.0 vCPU-minutes."]}}